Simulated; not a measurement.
{"formula": "ZnBeTe2", "space_group": "Pmn2_1", "property": "point defect", "of": {"defect": "interstitial H"}, "method": {"name": "r²SCAN+rVV10 supercell at one k-point, searched from several starting structures in PBEsol, corrected for its size, and set against HSE06's band edges", "program": "VASP 6.6.1, with our DFT code for the band edges and the permittivity, and pydefect 0.10.1 for the correction", "known_error": "Hydrogen's levels were 0.07 eV from measured ones on average in eight semiconductors; formation energies were 0.5 eV off for Schottky and Frenkel pairs, nearly all in halides, and a like calculation of neutral oxygen vacancies was 0.8 eV off."}, "notes": ["Charges from +1 to −1 were calculated, in a supercell of 48 atoms whose images lie 9.9 Å apart. There, at one mean-value k-point, away from Γ, VASP relaxed twelve defect structures with PBEsol, and then, with r²SCAN+rVV10, the best at each charge that the defect held. A relaxation stops, often at its first step in the second functional, once it is predicted to gain under 4 meV more in the first or 8 meV in the second, and that gain is counted. One that runs out of steps may have up to 50 meV left. The size correction (after Kumagai and Oba) uses a static permittivity of 9.0 to 9.3 by axis.", "Only its likeliest places were calculated, so a lower one may have been missed. Only the nearest neighbours are listed, so longer bonds may be left out. HSE06 often makes so wide a gap too narrow, by a few tenths of an eV or, in the widest, by over 2 eV, so levels may lie further from one edge or both than is given, and one just inside the true gap may be missed. The edges' error also passes into the formation energies of charged states, and of those with a shallow or localised carrier.", "The remaining notes are on the crystal's structure and ground state.", "The gap in r²SCAN+rVV10 is typically 20 to 30% too narrow, by our tests.", "With spin–orbit coupling a gap in r²SCAN+rVV10 is usually too narrow, so it needn't be nearer the real one than the gap without."], "caution": "Some of these results are doubtful; see the notes after them.", "values": {"host_band_gap_eV": 2.57, "stable_charges": [1, -1], "transition_levels": [{"charges": "+1/-1", "above_valence_band_eV": 0.43, "below_conduction_band_eV": 2.14}], "formation_energy_with_fermi_level_at_valence_band_top_eV": {"+1": 1.57, "-1": 2.44}, "formation_energy_with_fermi_level_in_mid_gap_eV": 1.15, "growth_for_these_energies": {"favours_the_defect": "most", "chemical_potentials_from_elements_at_0_K_eV": {"H": -0.71}, "in_equilibrium_with": ["H₂ gas at 1000 K and 1 bar"]}}, "structure": {"cell": {"a": 4.121, "b": 7.19, "c": 6.796}, "sites": [["Zn", "2a", 0, 0.0901, 0], ["Be", "2a", 0, 0.4222, 0.4972], ["Te", "2a", 0, 0.1013, 0.3837], ["Te", "2a", 0, 0.4316, 0.8623]], "relaxed_in": "r²SCAN+rVV10", "starting_structure": "a calculated one from the Alexandria database"}, "ground_state": {"method": "r²SCAN+rVV10", "program": "our DFT code", "energy_above_hull_meV_per_atom": 24, "magnetic_order": "none"}, "notes_on_the_results": {"notes": ["Aligned by the mean electrostatic potential, HSE06's valence-band top lies 0.27 eV below r²SCAN+rVV10's, and its conduction-band bottom 0.21 eV above r²SCAN+rVV10's, whose gap is 2.10 eV with the supercell's settings. These values leave out spin–orbit coupling, which narrows the ground state's gap by 0.25 eV. Unless it is said below, a deep level stays put while those edges move, so its depth changes by that edge's shift.", "The level (+1/−1) takes more than one electron at once (negative U), and there the charge 0 lies 0.13 eV higher with its hole self-trapped (and its self-interaction taken out).", "At a charge of +1, it has 1 Te at 1.71 Å and 1 Zn at 1.91 Å. At a charge of −1, it has 2 Be at 1.44 Å, and 2 Be atoms have moved 1.1 Å towards it.", "The following capture's numbers are only for information, and aren't settled, since one of its two states is never stable. At a charge of 0 the defect can capture an electron from the conduction-band bottom, which frees 2.27 eV. The atoms then move, by 3.7 amu^½ Å in mass-weighted distance, and give 0.46 eV to phonons, so the emission peaks at 1.81 eV. Of that relaxation, 0.16 eV is the correction for the cell's size, mostly for the ions' polarisation beyond it. The motion and its forces are only those within the cell. By the forces that set off that motion, the phonons' mean energy is 30 meV, and so the Huang–Rhys factor is 15. That makes the band 0.27 eV wide at half its height in the cold, and 0.38 eV at 300 K. The two states' parabolas cross 1.8 eV up, which is the classical barrier to capture without light. Any error in HSE06's gap passes into these energies. This capture is at the level (0/−1), 0.30 eV above the valence-band top and 2.27 eV below the conduction-band bottom. That isn't among the levels above, since the state at a charge of 0 misses being stable by 0.13 eV where it comes nearest. In that state the hole traps itself. It is shared by two Te, which close from 4.15 to 3.78 Å and hold 35% and 33% of its orbital.", "With the Fermi level at the valence-band top, the formation energy is 2.14 eV at a charge of 0. By these runs that charge is never stable.", "H₂ is taken as no richer than at 1000 K and 1 bar, and all else is at 0 K. With the Fermi level less than 0.14 eV below the conduction-band bottom its energy is below zero, so it would form until it had pushed the Fermi level back."]}, "run_times": {"this_property": ["Our DFT code, r²SCAN single point, 2 runs (8 atoms): 4 s (54 k-points) and 10 s (180 k-points) on 4 vCPUs (AMD EPYC).", "Our DFT code, r²SCAN single point with band energies, 4 runs (8 atoms, 54 k-points): from 6 s (bands at 7 k-points) to 14 s (bands at 78 k-points) on 4 vCPUs (AMD EPYC), summing to 34 s.", "Our DFT code, HSE06 single point with band energies (8 atoms, 54 k-points, bands at 3 k-points): 48 s on 16 vCPUs (AMD EPYC).", "Our DFT code, r²SCAN single point with band energies (8 atoms, 108 k-points, bands at 4 k-points): 16 s on 4 vCPUs (AMD EPYC).", "Our DFT code, r²SCAN DFPT Γ-point phonons, permittivity and Born charges with their ground state (8 atoms, 72 k-points, further k-points of its own for the field's response): 38 s on 16 vCPUs (AMD EPYC).", "pydefect, finite-size charge corrections, 19 runs: 2 to 4 s each on 4 vCPUs, summing to 42 s.", "Its runs, timed or not, include those on the perfect crystal, and any on an element, but not those behind its hull of competing phases."]}}